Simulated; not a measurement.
{"step": "cyclo[C(CH2)CCHCHCH]* → cyclo[C(CH)CCHCHCH]* + H*", "face": "ZrSi₂(021)", "about": "Part of a network of reactions for the thermal atomic layer deposition of ZrSi2 on itself. The slab was cut from the crystal at rev-vdW-DF2's lattice (a = 3.698, b = 14.789, c = 3.674 Å), and is 8.9 Å thick, with its lowest 56% of atoms held and Si outermost. In rev-vdW-DF2 it had the lowest surface energy, by only 2.8%, of 36 endings of 9 low-index faces that aren't polar, each in its smallest cell, at chemical potentials midway between those of the film's equilibria with its two neighbouring solids. In rev-vdW-DF2's tests of this slab with Cl, CO and an adatom, a finer k-mesh than the energies' moved an energy of adsorption by up to 0.02 eV (1.3%), a wider cell (where the site was the same) by 0.03 eV (2.3%), and more held layers by 0.10 eV (7.1%), where the percentages are of those energies' mean size. By rev-vdW-DF2's static energies this ending would take up more Si even at the film's Si-poor limit, so a lone fragment here binds to a face that would probably be partly covered.", "method": "Plane-wave PAW DFT in our DFT code. rev-vdW-DF2 made the structures and vibrations, from starts that learned potentials proposed, and r²SCAN+rVV10, optB88-vdW and RPBE are single points on those structures. optB88-vdW is close kin to rev-vdW-DF2, so their agreement shows little, and RPBE has no dispersion, so it binds large fragments too weakly. A star marks what is adsorbed. Each fragment is alone in its cell on a clean face, where a film that grows is crowded and rough. Energies are electronic, with no zero-point energy unless they say so. The slab is Zr18Si36, with its lowest 30 atoms held, in a cell of 0.92 nm² by 25 Å, with a dipole correction. Its k-mesh is 2×2 shifted for structures and 3×3 for energies, which are extrapolated from a Gaussian smearing of 0.2 eV. Each energy had a search for lower electronic states. rev-vdW-DF2's also tested for a magnet, and the other methods have spin only where it found one. Wavenumbers are with the slab held still, so by the reduced mass the stretch of a bond to one of its atoms is too low, by up to about half where that atom is much the lighter. Reactants and products are each at their lowest found, and apart, from runs that aren't among those timed here. Atoms count as bonded within 1.22 times the sum of their covalent radii plus 0.1 Å, and hollows of different stacking aren't told apart.", "search": "The learned potential PET-MAD began 18 scans and 40 guesses with the bonds half made, and refined the lowest, which it also tried at 24 other places. Another learned potential climbed from 32 copies of the lowest tops. A second search began from a low pose of cyclo[C(CH2)CCHCHCH]* that DFT had relaxed, and DFT also tried pulling that apart. DFT tried 2 of the lowest paths, and a lower one may exist. Moves between sites and conformers are taken to be faster than the step. One calculator jumped between all these structures, which is the likely cause of any warning on its trajectory's energy.", "known_errors": ["Against 15 barriers of small molecules on Ru, Rh, Ir and NiAl, derived from measurements (three are those of functionals that match molecular beams, one of them RPBE), the mean absolute error was 0.41 eV (46% of the mean size) in rev-vdW-DF2, 0.50 (55%) in r²SCAN+rVV10, 0.35 (39%) in optB88-vdW and 0.16 (18%) in RPBE. On average rev-vdW-DF2 put the 7 from the gas 0.56 eV (77%) too low, the 5 splittings on the surface 0.29 eV (31%) too low and the 3 recombinations 0.28 eV (22%) too high. In rev-vdW-DF2, 29 differences between them of over 0.2 eV (0.87 on average) were 58% off, and 86% had the right sign. So rev-vdW-DF2 missed our pass mark (0.2 eV and 25%, with differences under 50% off and 85% right in sign). RPBE met it. Trends between faces are barely tested. No measured case had a halogen, a precursor or a large ligand, or was on Mo or a silicide.", "A random 162 steps were searched again on PET-MAD alone, about three times as hard and from another seed. In rev-vdW-DF2 its top was over 0.1 eV lower (about 14% of a typical barrier) in 24, and that much higher in 11. Only 10 of the lower ones were converged saddles that lead to the products, and those were at most 0.5 eV lower.", "As a test of the program alone, VASP made r²SCAN+rVV10 single points on the same structures for 1099 steps of smaller fragments without spin. Its barriers differed from our DFT code's by a mean 0.004 eV (0.6% of their mean size), and by at most 0.03."], "outcome": "The top is a saddle that was converged on DFT's forces, with a negative curvature along its mode. DFT relaxations from its two sides gave the structures before and after it. Those could stop at 0.05 eV/Å, so either may be a shelf and no true minimum.", "top_above_the_reactants_eV": {"rev-vdW-DF2": 1.02, "r²SCAN+rVV10": 1.12, "optB88-vdW": 1.0, "RPBE": 0.97, "range": "0.15 eV, 15% of their mean size (0.12 eV without RPBE)"}, "reaction_energy_eV": {"rev-vdW-DF2": -0.24, "r²SCAN+rVV10": -0.3, "optB88-vdW": -0.28, "RPBE": -0.29, "range": "0.06 eV, 22% of their mean size (0.06 eV without RPBE)", "signs": "agree"}, "rates": {"about": "By transition-state theory, at kT/h over the highest in free energy of the top and the two sides, with no tunnelling, diffusion or count of equivalent paths. Where two fragments meet, a constant is per site, and is to be multiplied by both coverages. The adsorbate's atoms vibrate harmonically on a rigid slab, with imaginary modes and those under 50 cm⁻¹ raised to that, which understates the entropy of what is loosely bound.", "°C": [200, 300, 400], "forward": {"rev-vdW-DF2_zero_point_change_to_the_top_eV": -0.19, "rev-vdW-DF2_prefactor_over_the_top_at_300_°C_per_s": "3.4e+13", "log10_rate_constant_per_s": {"rev-vdW-DF2": [4.6, 6.2, 7.4], "r²SCAN+rVV10": [3.5, 5.3, 6.7], "optB88-vdW": [4.8, 6.4, 7.6], "RPBE": [5.0, 6.6, 7.7], "range": [1.5, 1.3, 1.0], "range_without_RPBE": [1.3, 1.1, 0.9]}}, "backward": {"rev-vdW-DF2_zero_point_change_to_the_top_eV": -0.04, "rev-vdW-DF2_prefactor_over_the_top_at_300_°C_per_s": "1.0e+13", "log10_rate_constant_per_s": {"rev-vdW-DF2": [0.0, 2.3, 3.9], "r²SCAN+rVV10": [-1.7, 0.9, 2.7], "optB88-vdW": [-0.2, 2.2, 3.8], "RPBE": [0.0, 2.3, 3.9], "range": [1.7, 1.4, 1.2], "range_without_RPBE": [1.7, 1.4, 1.2]}}}, "in_rev-vdW-DF2": {"apart": {"cyclo[C(CH2)CCHCHCH]*": "C to 1 Si and 1 Zr (×2); H to 1 Zr; C to 1 Zr (×4)", "cyclo[C(CH)CCHCHCH]*": "C to 1 Si and 1 Zr (×2); C to 1 Zr", "H*": "H to 1 Si and 1 Zr"}, "along_the_path": {"before": {"eV_against_the_top_on_the_structures_mesh": -0.79, "parting_C1–H3_Å": 1.14, "bonded": "C to 1 Si and 1 Zr (×2); H to 1 Zr; C to 1 Zr"}, "top": {"eV_against_the_top_on_the_structures_mesh": 0.0, "parting_C1–H3_Å": 1.78, "bonded": "C to 1 Si and 1 Zr (×2); H to 1 Zr; C to 1 Zr"}, "after": {"eV_against_the_top_on_the_structures_mesh": -0.74, "parting_C1–H3_Å": 3.1, "bonded": "C to 1 Si and 1 Zr (×2); H to 1 Si and 2 Zr; C to 1 Zr"}}, "at_the_top": {"bonds_to_the_slab_Å": {"C1–Si(s)": [1.88], "C1–Zr(s)": [2.54], "H3–Zr(s)": [1.93], "C5–Si(s)": [1.89], "C5–Zr(s)": [2.47], "C6–Zr(s)": [2.75]}, "own_bonds_Å": {"C1–C4": 1.45, "C4–C5": 1.49, "C5–C6": 1.42, "C6–C8": 1.43, "C4–C10": 1.43, "C8–C10": 1.38}, "bader_charge_e": -2.06, "bader_charges_e": {"C1": -0.84, "C4": -0.06, "C5": -0.88, "C6": -0.14, "C8": -0.04, "C10": -0.04}, "work_function_eV": {"clean": 4.95, "with_it": 4.51}, "d_band_centre_of_the_bonded_atoms_when_clean_eV": 1.3, "largest_move_of_a_slab_atom_Å": 0.22, "wavenumbers_cm-1": "978i 92 130 180 233 274 315 380 557 582 601 642 714 732 775 805 875 925 950 1044 1059 1083 1156 1219 1267 1318 1384 1448 1514 3009 3101 3109 3129", "structure_Å": "C1 0.00 0.00 0.92; H2 -0.33 -0.66 1.72; H3 -1.76 0.00 0.68; C4 0.39 1.33 1.35; C5 1.41 2.29 0.82; C6 1.29 3.45 1.63; H7 1.99 4.29 1.61; C8 0.29 3.24 2.63; H9 0.00 3.96 3.39; C10 -0.22 1.96 2.48; H11 -1.03 1.51 3.05; Zr(s) -1.40 0.74 -1.06; Si(s) 0.85 -0.84 -0.53; Zr(s) 0.54 3.70 -1.01; Si(s) 2.78 2.06 -0.46"}}, "run_times": ["a search for a fragment's poses with the learned potential PET-MAD (65 atoms): 649 s on 16 vCPUs (Intel Xeon).", "a search for a step's saddles with the learned potential PET-MAD, 2 runs (65 atoms): 604 to 677 s each on 16 vCPUs (AMD EPYC, Intel Xeon).", "rev-vdW-DF2 search for a saddle and its ends in our DFT code, with the learned potential PET-MAD choosing the steps, 3 runs (65 atoms): 530 to 822 s each on 16 vCPUs (AMD EPYC, Intel Xeon).", "rev-vdW-DF2 relaxation of a slab in our DFT code (54 atoms): 18 s on 16 vCPUs (AMD EPYC).", "rev-vdW-DF2 single point on a slab in our DFT code, with a search for lower electronic states, 3 runs (54 to 65 atoms): 11 to 142 s each on 16 vCPUs (AMD EPYC).", "r²SCAN+rVV10 single point on a slab in our DFT code, with a search for lower electronic states, 2 runs (54 to 65 atoms): 54 to 105 s each on 16 vCPUs (AMD EPYC, Intel Xeon).", "optB88-vdW single point on a slab in our DFT code, with a search for lower electronic states, 2 runs (54 to 65 atoms): 25 to 50 s each on 16 vCPUs (AMD EPYC, Intel Xeon).", "RPBE single point on a slab in our DFT code, with a search for lower electronic states, 2 runs (54 to 65 atoms): 16 to 51 s each on 16 vCPUs (AMD EPYC, Intel Xeon).", "searches for saddles and their ends with a learned potential, and not DFT (65 atoms): 23 s on one shared H100.", "rev-vdW-DF2 force constants of an adsorbate by finite differences in our DFT code, 2 runs (65 atoms): 260 to 774 s each on 16 vCPUs (Intel Xeon)."]}